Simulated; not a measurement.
{"formula": "KPdCmO3", "space_group": "C2/m", "property": "relaxed structure and formation energy", "method": {"name": "r²SCAN", "program": "dft", "known_error": "On compounds of Pa to Cm in our tests, with or without rVV10, it missed over 50 measured formation enthalpies by 0.07 to 0.08 eV per atom and 147 volumes by 2.2% on average."}, "notes": ["DFT took every step of the relaxation. No distortion of lower symmetry was looked for, except any that an order of spins or orbitals brings, so the crystal may be unstable against one.", "The values with spin–orbit coupling rest on a further run, with no atom moved and the spins started along c. All the others leave it out. With Pa to Cm we haven't tested the coupling's effect on the formation energy against measurement, and it can differ much between functionals and between programs.", "The hull is built from a list of measured and predicted phases of these elements, in the same method. Most of those were relaxed by a learned potential and then loosely by DFT, which in a few left the potential's cell as it was.", "In our tests the cohesive energies of 22 transition metals missed by 0.4 eV per atom on average, and a compound carries its elements' errors in proportion.", "In our tests the cohesive energies of Th to Cm missed by up to 1 eV per atom.", "The density takes Cm's mass number as 247.", "A label such as O1 counts that element's sites, in the structure's order.", "Our list of phases has no other structure of this formula, so none was compared.", "Nearly all the compounds of Cm from which the hull is built are copies of like elements' compounds, so a missing competing phase is likelier than usual.", "Curium has no stable isotope, so this crystal is radioactive.", "With spin–orbit coupling a gap in r²SCAN is usually too narrow, so it needn't be nearer the real one than the gap without.", "r²SCAN can choose the wrong magnetic order, or give one to a crystal that really has none."], "structure": {"cell": {"a": 13.19, "b": 3.94, "c": 7.379, "beta": 104.9}, "sites": [["K", "4i", 0.1433, 0, 0.0648], ["Pd", "4i", 0.4932, 0, 0.7263], ["Cm", "4i", 0.1498, 0, 0.5793], ["O", "4i", 0.0066, 0, 0.3073], ["O", "4i", 0.3312, 0, 0.6351], ["O", "4i", 0.3477, 0, 0.2228]], "relaxed_in": "r²SCAN", "before_relaxation": {"source": "a guess, made by putting other elements into another crystal's structure, with its cell estimated from like compounds, by learned potentials and a fit to DFT's volumes", "space_group": "C2/m", "cell": {"a": 13.156, "b": 3.93, "c": 7.432, "beta": 104.75}, "sites": [["K", "4i", 0.144, 0, 0.0647], ["Pd", "4i", 0.493, 0, 0.7265], ["Cm", "4i", 0.1497, 0, 0.577], ["O", "4i", 0.0064, 0, 0.3148], ["O", "4i", 0.3295, 0, 0.6306], ["O", "4i", 0.347, 0, 0.2256]]}}, "values": {"formation_energy_eV_per_atom": -2.087, "energy_above_hull_meV_per_atom": 0, "cohesive_energy_eV_per_atom": 4.96, "band_gap_eV": 0.83, "gap_is_direct": false, "least_direct_gap_eV": 0.93, "density_g_per_cm3": 7.9, "volume_Å3_per_atom": 15.44, "magnetic_order": "antiferromagnetic", "kind_of_order_is_decided_in_this_method": true, "net_moment_μB_per_formula_unit": 0.0, "formation_energy_with_spin_orbit_eV_per_atom": -2.076, "band_gap_with_spin_orbit_eV": 0.73, "dimensions_of_bonding": 3, "is_polar": false, "nearest_neighbours_Å": {"Pd–O": 1.99, "Cm–O": 2.32, "K–O": 2.65}, "neighbours": {"K": "7 O at 2.65 to 2.94 Å", "Pd": "4 O (2 at 1.99, 1 at 2.03 and 1 at 2.07 Å) [PdO₄ square]", "Cm": "7 O at 2.32 to 2.58 Å", "O1": "2 Pd at 1.99 Å (166° apart), 2 Cm at 2.38 and 2.42 Å and 2 K at 2.85 and 2.94 Å", "O2": "1 Pd at 2.07 Å, 3 Cm (1 at 2.32 and 2 at 2.58 Å) and 2 K at 2.92 Å", "O3": "1 Pd at 2.03 Å, 2 Cm at 2.45 Å and 3 K (1 at 2.65 and 2 at 2.92 Å)"}, "shortest_distances_of_other_pairs_Å": {"Pd–Cm": 3.21, "K–Pd": 3.31, "Pd–Pd": 3.39, "K–Cm": 3.61, "K–K": 3.65, "Cm–Cm": 3.72}, "lowest_mixture_of_other_formulas": [{"formula": "Pd2Cm2O5", "space_group": "P4_2/m", "share_of_atoms": 0.409, "formation_energy_eV_per_atom": -2.258, "structure_is_by_analogy": true}, {"formula": "KCmO2", "space_group": "R-3m", "share_of_atoms": 0.303, "formation_energy_eV_per_atom": -2.768, "structure_is_by_analogy": true}, {"formula": "K3Pd2O4", "space_group": "Cmcm", "share_of_atoms": 0.273, "formation_energy_eV_per_atom": -1.158, "structure_is_from": "the Materials Project"}, {"formula": "Pd", "share_of_atoms": 0.015}], "energy_above_that_mixture_meV_per_atom": -8}, "notes_on_the_results": {"notes": ["Through its 4 O, Pd shares edges with 4 Cm, and corners with 2 Pd (Pd–O–Pd 166°) and 1 Cm. Through its 7 O, Cm shares edges with 4 Pd and 5 Cm, and a corner with 1 Pd. That count leaves out K.", "The formation energy is relative to bcc K, fcc Pd (ferromagnetic in r²SCAN, unlike the real metal; the moments lower that metal by about 10 meV per Pd atom), antiferromagnetic distorted double hcp Cm and O₂ molecules.", "The relaxed crystal is itself among the listed phases, one built by analogy with a form of KSmPdO₃.", "The band gap is indirect, from the zone-boundary point k = (0.5, 0.5, 0) to the zone-boundary point k = (1, 0, 0). The least direct gap lies at the zone-boundary point k = (1, 0, 0). Here k is in the reciprocal axes of the conventional cell.", "At its size, the gap in r²SCAN is typically 20 to 40% too narrow, by our tests, and can be under half the real one."]}, "run_times": {"relaxation_and_ground_state": ["r²SCAN single point, 6 runs (12 atoms, spin-polarised): from 31 s (60 k-points) to 2.0 min (120 k-points, light settings) on 4 vCPUs (Intel Xeon), summing to 6.4 min.", "r²SCAN single point, 13 runs (spin-polarised): from 16 s (24 atoms, 60 k-points, light settings) to 47 s (12 atoms, 225 k-points) on 16 vCPUs, summing to 6.1 min.", "r²SCAN relaxation (12 atoms, 120 k-points, spin-polarised, 8 steps): 92 s on 16 vCPUs (Intel Xeon).", "r²SCAN single point with band energies, 2 runs (12 atoms, 225 k-points, spin-polarised): 55 s (bands at 12 k-points) and 82 s (bands at 182 k-points) on 16 vCPUs (Intel Xeon).", "r²SCAN single point with band energies (12 atoms, 80 k-points, bands at 11 k-points, spin-polarised): 87 s on 4 vCPUs (Intel Xeon).", "r²SCAN+SOC single point with band energies, 2 runs (12 atoms, 80 k-points): 2.6 min (bands at 11 k-points) and 10 min (with a search for the band edges over many further k-points) on 16 vCPUs (Intel Xeon).", "Together these used 6.5 vCPU-hours."]}}